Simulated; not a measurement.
{"material": "amorphous SiO₂/largely crystalline HfO₂ with an oxide layer of Tb, at 10.9×10¹⁴ cations/cm²", "family": "thinner and thicker dipole layers between amorphous silica and largely crystalline hafnia", "design": {"dopant": "Tb", "codopant": null, "share": 50, "cations": 12}, "added_cations_1e14_per_cm2": {"Tb": 10.88}, "method": "Learned potentials made this structure. NEP89 quenched the two films, and PET-MAD relaxed them, and then, with every mass set to 25 u, melted the middle of the stack at 5000 K, held it at 3200 K for 4.5 ps, cooled it to 1400 K in 9 ps and then to 100 K, and relaxed it. r²SCAN in our DFT code at 500 eV (PAW, Γ point, dipole correction) then relaxed it for up to 12 steps, towards 0.12 eV/Å. Atoms tagged 0 stayed where the potentials put them, and those tagged 2 moved as one body. The undoped stacks' and crystalline oxides' values were calculated beforehand in our DFT code, with the same PAW files. A threshold shift is the vacuum step of a blank, which is the same stack with a layer of HfO₂, less this stack's. The learned potential is poor for open 4f shells, so it melted Y in place of Tb, and only the DFT relaxation tells the two apart. There Tb is trivalent, with its 4f electrons held in the core, so their levels are left out of the gap. The blank's layer has as many cations as this one. What HSE06 adds to the blank is taken from a blank with eight. No cell was tested for whether bonds still join the silica to the hafnia.", "check_against_measurements": "At this dose the method failed its check. With La, Al and Y, mean shifts from the blank were 0.37 V off, where predicting no shift gives 0.29, though the three came out in the measured order. From the stack with no layer, which wasn't the check's zero, they were 0.20 V off. The measured values were interpolated or scaled from other doses, and the other elements and quantities are unchecked at this one. No measured shift was compared for Tb.", "limits": "There is no silicon channel, gate metal or fixed charge, and the layer was put at the interface by hand. The potentials have no explicit long-range electrostatics. PET-MAD's energies favour large dipoles more than r²SCAN's do, so it probably exaggerates differences between layers. The slab's free faces can set its gap. The melt's height is fixed by an assumed volume for each oxide, which the added thickness mostly repeats.", "note": "This is one small glass. Its step scatters from glass to glass by 0.6 to 1.2 V, depending on the layer, so only the mean of many is a prediction. A state's shares are as our DFT code divides it among the atoms, and another division would give other shares.", "caution": "Some of these results are doubtful; see the notes after them.", "zero_of_the_shifts": "The blank only adds HfO₂ to HfO₂, which should shift nothing, yet its vacuum step lies 0.41 ± 0.05 V from that of the stack with no layer, for an unknown cause. So the zero of these shifts is unsure by about that much, and those from the blank were mostly more negative than the measured ones.", "threshold_shift_of_all_cells_V": {"mean": -0.633, "standard_error": 0.089, "cells": 128, "mean_from_the_stack_with_no_layer": -0.223}, "r2SCAN": {"vacuum_step_hafnia_less_silica_eV": -2.482, "slab_gap_eV": 3.868, "highest_filled_state_shares": {"Si": 0.03, "O": 0.95, "Hf": 0.0, "Tb": 0.02}, "lowest_empty_state_shares": {"Si": 0.0, "O": 0.39, "Hf": 0.61, "Tb": 0.0}, "threshold_shift_V": 1.117, "largest_force_left_eV_per_angstrom": 0.074, "dopants": {"Tb": {"effective_coordination_number": 5.29, "oxygen_bond_angstrom": 2.252, "share_of_its_oxygens_on_Si": 0.5, "share_of_its_oxygens_on_Hf": 0.52}}, "Si_O_Si_bridges": 37, "oxygens_on_one_Si": 22, "O_O_bonds": 0}, "structure_from_the_learned_potentials": {"cell_angstrom": [10.5, 10.5, 31.0], "elements": "Si O O O O Si Si O O O Si O Si O O Si Si O Si Si O O O O O O O Si O O Si O O O O O O O Si O Si Si O O Si O Si O O O O Si O O O O Si O O O Si O O Si O O Si O O Si Si Si O O O O Hf O O Hf Hf O O O O O Hf O O O O O Hf O O O Hf O O O O O O Hf O O Hf Hf Hf O O O O O Hf O O Hf Hf Hf O O Hf O O Hf O O O O Hf Hf O O Hf O Hf O Hf Hf O Hf Hf O O O Tb Tb O Tb O O Tb Tb O O O O O O O O O Tb Tb O Tb O Tb O Tb Tb O Tb", "tags": "111110100100100011010101010011010011110010011010100100100001111001011011112111211211121112121122212211112122121221111112222221212122112222122222111111111111111111111111111111", "positions_angstrom": [[6.942, 3.148, 14.89], [7.44, 1.597, 18.0], [4.361, 3.615, 11.883], [8.443, 8.065, 10.441], [6.298, 3.887, 13.588], [1.683, 9.349, 6.057], [9.207, 6.812, 9.768], [3.358, 4.165, 8.653], [4.925, 0.256, 5.815], [10.215, 1.557, 17.564], [9.61, 0.079, 6.242], [5.833, 0.377, 8.282], [2.45, 1.047, 15.455], [0.012, 7.313, 8.934], [5.95, 8.423, 5.486], [5.747, 9.278, 8.552], [0.551, 5.01, 11.425], [7.577, 4.328, 15.776], [7.364, 8.308, 6.33], [3.714, 0.084, 12.859], [2.105, 6.207, 7.901], [1.468, 2.272, 15.113], [8.967, 1.576, 6.064], [5.909, 2.295, 15.817], [4.511, 8.769, 7.606], [5.846, 8.908, 10.131], [7.072, 8.589, 7.913], [4.584, 9.181, 6.012], [8.567, 2.433, 11.17], [2.264, 0.32, 12.178], [1.116, 0.447, 8.362], [3.61, 0.682, 14.38], [8.209, 4.13, 6.754], [3.106, 8.949, 5.334], [6.145, 2.35, 10.252], [0.332, 3.631, 12.273], [7.716, 0.136, 10.359], [4.121, 9.02, 12.923], [8.014, 2.541, 6.986], [8.266, 6.064, 8.654], [8.965, 1.724, 18.541], [0.682, 6.831, 7.529], [0.907, 7.991, 6.451], [10.154, 10.43, 12.209], [7.308, 9.162, 10.907], [1.533, 2.036, 8.348], [7.672, 1.76, 10.051], [8.243, 2.182, 8.558], [1.392, 4.876, 10.061], [2.145, 10.183, 7.369], [6.48, 2.259, 6.578], [1.024, 9.998, 11.465], [10.131, 0.107, 7.799], [10.202, 5.732, 6.873], [4.813, 0.995, 12.089], [7.892, 6.78, 6.16], [8.597, 5.654, 7.104], [3.987, 2.076, 7.388], [8.492, 9.428, 5.922], [3.866, 4.347, 14.439], [7.511, 5.963, 15.838], [3.539, 6.486, 10.097], [9.691, 5.862, 11.027], [5.31, 1.259, 7.019], [0.48, 10.253, 5.363], [3.554, 1.956, 10.005], [3.064, 2.584, 8.586], [1.137, 10.369, 9.88], [4.871, 6.111, 12.857], [2.675, 5.5, 9.22], [4.889, 4.518, 13.131], [4.753, 2.247, 11.05], [3.893, 8.965, 18.363], [0.106, 7.637, 15.464], [1.972, 9.412, 23.852], [9.07, 9.938, 14.803], [9.124, 6.896, 21.555], [8.53, 6.3, 17.038], [8.97, 9.412, 23.85], [3.914, 9.583, 20.178], [1.991, 6.685, 21.61], [3.722, 9.086, 25.665], [3.723, 5.48, 22.007], [7.276, 2.955, 21.708], [0.506, 8.692, 18.551], [1.967, 1.44, 23.65], [3.984, 5.413, 16.169], [1.976, 5.026, 16.239], [0.24, 5.497, 22.015], [5.471, 4.161, 23.85], [0.129, 0.316, 22.011], [8.972, 4.164, 23.854], [5.31, 6.888, 21.515], [5.772, 8.519, 20.539], [3.72, 1.393, 25.605], [0.22, 6.645, 25.615], [3.722, 0.025, 24.134], [0.211, 2.809, 21.562], [7.221, 6.644, 25.61], [1.972, 4.164, 23.849], [1.991, 0.033, 20.172], [7.226, 0.403, 21.882], [5.9, 6.213, 16.05], [5.519, 1.705, 21.488], [0.224, 3.834, 25.664], [0.205, 4.552, 18.122], [5.471, 7.94, 25.24], [0.22, 0.027, 24.135], [3.722, 4.247, 20.092], [7.22, 3.834, 25.666], [0.484, 8.0, 21.51], [0.22, 9.088, 25.664], [8.969, 1.44, 23.654], [3.843, 0.328, 21.991], [0.235, 4.325, 20.12], [3.904, 4.09, 17.897], [3.678, 2.815, 21.576], [8.919, 1.714, 21.596], [10.449, 5.908, 16.493], [8.97, 7.94, 25.241], [8.972, 6.692, 23.656], [3.722, 6.644, 25.612], [5.47, 2.689, 25.24], [5.468, 1.439, 23.654], [0.22, 1.394, 25.607], [1.964, 1.611, 21.464], [7.219, 9.085, 25.665], [3.46, 7.997, 21.384], [5.469, 6.687, 23.657], [2.002, 5.492, 20.012], [8.971, 2.689, 25.24], [1.97, 7.941, 25.244], [8.988, 2.994, 19.613], [5.473, 3.084, 19.821], [0.221, 5.279, 24.141], [5.472, 9.411, 23.848], [3.722, 5.278, 24.139], [7.222, 1.393, 25.611], [0.122, 9.507, 20.23], [7.222, 5.276, 24.139], [1.97, 6.692, 23.66], [1.971, 2.689, 25.236], [7.222, 0.027, 24.137], [3.721, 3.835, 25.664], [1.505, 5.813, 12.512], [3.558, 7.176, 15.476], [1.58, 3.04, 17.426], [7.346, 0.258, 15.822], [5.28, 5.661, 19.96], [9.486, 8.354, 13.517], [5.678, 9.425, 15.514], [7.251, 8.904, 12.51], [10.25, 9.453, 16.671], [5.858, 7.837, 14.023], [9.116, 5.607, 20.07], [3.236, 1.421, 16.864], [7.838, 6.888, 14.507], [1.961, 2.912, 19.67], [5.308, 0.564, 19.718], [8.722, 8.539, 20.552], [8.031, 2.052, 14.438], [1.711, 10.149, 15.772], [10.165, 4.778, 15.01], [9.553, 1.903, 12.878], [7.212, 4.478, 20.13], [9.144, 0.564, 19.786], [1.517, 4.276, 14.127], [1.154, 8.438, 11.848], [5.146, 2.121, 17.844], [7.205, 5.982, 21.895], [7.254, 9.734, 19.447], [3.046, 7.284, 11.958], [8.158, 9.603, 17.501], [3.667, 9.107, 16.31]]}, "structure_after_r2SCAN": {"cell_angstrom": [10.5, 10.5, 31.0], "elements": "Si O O O O Si Si O O O Si O Si O O Si Si O Si Si O O O O O O O Si O O Si O O O O O O O Si O Si Si O O Si O Si O O O O Si O O O O Si O O O Si O O Si O O Si O O Si Si Si O O O O Hf O O Hf Hf O O O O O Hf O O O O O Hf O O O Hf O O O O O O Hf O O Hf Hf Hf O O O O O Hf O O Hf Hf Hf O O Hf O O Hf O O O O Hf Hf O O Hf O Hf O Hf Hf O Hf Hf O O O Tb Tb O Tb O O Tb Tb O O O O O O O O O Tb Tb O Tb O Tb O Tb Tb O Tb", "tags": "111110100100100011010101010011010011110010011010100100100001111001011011112111211211121112121122212211112122121221111112222221212122112222122222111111111111111111111111111111", "positions_angstrom": [[7.056, 3.59, 14.754], [7.627, 2.41, 18.002], [4.431, 3.874, 11.78], [8.439, 8.15, 10.381], [6.381, 4.303, 13.466], [1.683, 9.349, 6.057], [9.178, 6.867, 9.741], [3.358, 4.165, 8.653], [4.925, 0.256, 5.815], [10.373, 2.434, 17.464], [9.61, 0.079, 6.242], [5.833, 0.377, 8.282], [2.608, 1.599, 15.481], [0.012, 7.313, 8.934], [5.95, 8.423, 5.486], [5.747, 9.278, 8.552], [0.561, 5.167, 11.357], [7.731, 4.732, 15.656], [7.364, 8.308, 6.33], [3.73, 0.38, 12.867], [2.105, 6.207, 7.901], [1.547, 2.711, 15.046], [8.967, 1.576, 6.064], [6.039, 2.744, 15.702], [4.511, 8.769, 7.606], [5.854, 8.948, 10.148], [7.072, 8.589, 7.913], [4.584, 9.181, 6.012], [8.593, 2.524, 11.178], [2.248, 0.592, 12.219], [1.116, 0.447, 8.362], [3.681, 1.013, 14.394], [8.209, 4.13, 6.754], [3.106, 8.949, 5.334], [6.181, 2.492, 10.212], [0.371, 3.845, 12.285], [7.709, 0.236, 10.302], [4.14, 9.325, 12.898], [8.014, 2.541, 6.986], [8.266, 6.064, 8.654], [9.154, 2.652, 18.461], [0.682, 6.831, 7.529], [0.907, 7.991, 6.451], [10.146, 10.598, 12.045], [7.344, 9.273, 10.852], [1.533, 2.036, 8.348], [7.694, 1.859, 10.057], [8.243, 2.182, 8.558], [1.362, 4.889, 10.004], [2.145, 10.183, 7.369], [6.48, 2.259, 6.578], [1.082, 10.18, 11.468], [10.131, 0.107, 7.799], [10.202, 5.732, 6.873], [4.854, 1.276, 12.13], [7.892, 6.78, 6.16], [8.597, 5.654, 7.104], [3.987, 2.076, 7.388], [8.492, 9.428, 5.922], [3.923, 4.72, 14.309], [7.64, 6.358, 15.743], [3.556, 6.513, 10.048], [9.67, 5.957, 11.014], [5.31, 1.259, 7.019], [0.48, 10.253, 5.363], [3.581, 2.03, 10.028], [3.064, 2.584, 8.586], [1.261, 10.37, 9.871], [4.922, 6.429, 12.718], [2.675, 5.5, 9.22], [4.939, 4.836, 12.992], [4.794, 2.454, 11.011], [4.316, 9.952, 18.268], [0.195, 8.251, 15.474], [2.233, 10.493, 23.742], [9.237, 10.514, 14.636], [9.384, 7.899, 21.44], [8.595, 6.688, 17.006], [9.231, 10.493, 23.741], [4.145, 10.578, 20.074], [2.238, 7.673, 21.492], [3.983, 10.167, 25.555], [3.972, 6.502, 21.908], [7.532, 4.008, 21.572], [0.712, 9.567, 18.545], [2.228, 2.52, 23.541], [4.066, 5.9, 15.978], [2.06, 5.553, 16.077], [0.504, 6.508, 21.919], [5.732, 5.241, 23.741], [0.411, 1.351, 21.914], [9.233, 5.245, 23.744], [5.554, 7.88, 21.397], [6.014, 9.555, 20.538], [3.982, 2.474, 25.495], [0.481, 7.726, 25.506], [3.984, 1.106, 24.024], [0.442, 3.829, 21.478], [7.482, 7.725, 25.5], [2.233, 5.245, 23.739], [2.24, 1.024, 20.048], [7.478, 1.451, 21.789], [6.018, 6.576, 15.894], [5.776, 2.756, 21.382], [0.485, 4.915, 25.554], [0.458, 5.353, 18.058], [5.732, 9.02, 25.131], [0.481, 1.108, 24.025], [3.98, 5.218, 19.958], [7.481, 4.915, 25.556], [0.739, 9.001, 21.435], [0.481, 10.168, 25.554], [9.23, 2.521, 23.544], [4.068, 1.364, 21.892], [0.506, 5.303, 20.033], [4.083, 4.87, 17.799], [3.944, 3.849, 21.478], [9.158, 2.752, 21.481], [10.551, 6.479, 16.371], [9.231, 9.021, 25.132], [9.233, 7.772, 23.547], [3.983, 7.725, 25.503], [5.731, 3.769, 25.13], [5.73, 2.52, 23.544], [0.482, 2.475, 25.497], [2.218, 2.598, 21.36], [7.48, 10.166, 25.555], [3.686, 8.981, 21.221], [5.73, 7.768, 23.547], [2.257, 6.461, 19.892], [9.232, 3.77, 25.13], [2.231, 9.022, 25.135], [9.209, 3.952, 19.491], [5.733, 4.077, 19.694], [0.482, 6.36, 24.032], [5.733, 10.491, 23.739], [3.983, 6.358, 24.03], [7.483, 2.474, 25.502], [0.367, 10.495, 20.158], [7.483, 6.357, 24.029], [2.231, 7.772, 23.55], [2.232, 3.77, 25.127], [7.483, 1.108, 24.028], [3.982, 4.916, 25.555], [1.573, 6.052, 12.319], [3.712, 7.695, 15.392], [1.746, 3.693, 17.39], [7.425, 0.735, 15.64], [5.497, 6.669, 19.82], [9.586, 8.736, 13.453], [5.856, 9.815, 15.326], [7.352, 9.125, 12.461], [10.38, 10.101, 16.603], [5.932, 8.151, 13.923], [9.419, 6.616, 19.95], [3.434, 2.192, 16.775], [7.99, 7.309, 14.46], [2.205, 3.843, 19.619], [5.526, 1.566, 19.672], [8.962, 9.552, 20.502], [8.128, 2.493, 14.309], [1.91, 10.734, 15.971], [10.231, 5.404, 14.87], [9.684, 2.058, 12.868], [7.474, 5.512, 19.92], [9.4, 1.532, 19.717], [1.553, 4.667, 14.035], [1.204, 8.664, 11.99], [5.36, 2.903, 17.78], [7.46, 6.993, 21.756], [7.474, 10.728, 19.386], [3.127, 7.542, 11.81], [8.293, 10.336, 17.417], [3.892, 9.651, 16.216]]}, "notes_on_the_results": {"known_limit": "Where our DFT code holds a lanthanide's 4f shell in the core, it uses pslibrary's PAW files with an added f projector. That projector was set by agreement with VASP, so a repeat in VASP isn't wholly independent. "}, "run_times": ["melt and quench of 2 cells with the learned potential PET-MAD, 64 runs (174 atoms): 2,714 to 5,619 s each on 4 vCPUs (AMD EPYC, Intel Xeon).", "r²SCAN relaxation in our DFT code, 128 runs (174 atoms): 144 to 793 s each on 16 vCPUs (AMD EPYC, Intel Xeon).", "HSE06 single point in our DFT code, 4 runs (174 atoms): 538 to 1,112 s each on 16 vCPUs (AMD EPYC, Intel Xeon)."]}